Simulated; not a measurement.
{"formula": "Ag2CdSiTe4", "space_group": "I-42m", "property": "point defect", "of": {"defect": "Ag vacancy"}, "method": {"name": "HSE06 supercell at one k-point, with the atoms held where r²SCAN+rVV10 left them after a search in PBEsol, and corrected for its size", "program": "VASP 6.6.1, with our DFT code for the band gap and the permittivities, and pydefect 0.10.1 for the correction", "known_error": "This sort of defect wasn't checked systematically, but donors' levels deeper than 0.1 eV were 0.3 eV from measured ones on average, and anion vacancies' 0.5 eV."}, "notes": ["Charges from +1 to −1 were calculated, in a supercell of 48 atoms whose images lie 11.7 Å apart. There, at one mean-value k-point, away from Γ, VASP relaxed six defect structures with PBEsol, and then, with r²SCAN+rVV10, the best at each charge that the defect held. A relaxation stops, often at its first step in the second functional, once it is predicted to gain under 4 meV more in the first or 8 meV in the second, and that gain is counted. One that runs out of steps may have up to 50 meV left. The size correction (after Kumagai and Oba) uses a static permittivity of 11.0 to 12.1 by axis.", "A shallow level's depth isn't the hybrid's own, since the model takes its mass and permittivity from the study in r²SCAN.", "The remaining notes are on the crystal's structure and ground state.", "r²SCAN+rVV10 puts Cu's and Ag's filled d levels too high, so such a compound's gap is typically 0.6 to 1.1 eV too narrow, and can close.", "With spin–orbit coupling a gap in r²SCAN+rVV10 is usually too narrow, so it needn't be nearer the real one than the gap without."], "caution": "Some of these results are doubtful; see the notes after them.", "structure": {"cell": {"a": 6.269, "c": 12.613}, "sites": [["Ag", "4d", 0, 0.5, 0.25], ["Cd", "2a", 0, 0, 0], ["Si", "2b", 0, 0, 0.5], ["Te", "8i", 0.2276, 0.2276, 0.3785]], "relaxed_in": "r²SCAN+rVV10", "starting_structure": "a calculated one, made by putting other elements into a structure from the Materials Project or the Crystallography Open Database and relaxing it with the learned potential PET-OMat"}, "values": {"host_band_gap_eV": 1.11, "stable_charges": [0, -1], "transition_levels": [{"charges": "0/-1", "above_valence_band_eV": 0.04, "below_conduction_band_eV": 1.07, "kind": "shallow acceptor"}]}, "ground_state": {"method": "r²SCAN+rVV10", "program": "our DFT code", "energy_above_hull_meV_per_atom": 13, "magnetic_order": "none"}, "notes_on_the_results": {"notes": ["VASP then ran HSE06 on two of the defect's structures and on the perfect cell, with the atoms held. Those are the states that were stable in r²SCAN or might become so, and the hybrid hasn't tested any other charge. The valence-band top is the perfect cell's highest level, moved by r²SCAN's step from its k-point to the true top, and the gap of 1.1 eV is HSE06's by our DFT code. These values leave out spin–orbit coupling, which narrows the ground state's gap by 0.19 eV.", "As the Fermi level rises through the gap, the defect's charge goes from 0 to −1. (0/−1) is shallow: no deeper state of its hole was found, and a hydrogen-like model with a calculated band mass of 0.45 free-electron masses binds it by roughly 0.044 eV. No positive state was found to be stable in the gap.", "Counting from the valence-band top, the study from r²SCAN+rVV10's energies, in the same gap, has (0/−1) shallow, about 0.044 eV from the valence-band top by a hydrogen-like model.", "At a charge of −1, its 4 nearest Te (at first 2.75 Å away) move about 0.25 Å inwards.", "In HSE06 some of the charge is in a band at a charge of 0, so that state is left out.", "These further numbers aren't settled. A state at a charge of 0 isn't counted, since some of the charge is in a band. If it is counted, then by HSE06's own states, at 0 and −1, (0/−1) lies 0.05 eV inside the valence band. The energy of so spread a hole depends on the cell. At its one k-point, the perfect crystal's highest filled level lies 0.24 eV below the valence-band top, and the hole gains up to 0.09 eV by exchange with itself."]}, "run_times": {"this_property": ["Our DFT code, r²SCAN single point, 2 runs (8 atoms): 8 s (36 k-points) and 8 s (147 k-points) on 4 vCPUs (AMD EPYC).", "Our DFT code, r²SCAN single point with band energies, 5 runs (8 atoms): from 7 s (5×5×5 k-mesh, bands at 11 k-points) to 16 s (5×5×5 k-mesh, bands at 61 k-points) on 4 vCPUs, summing to 55 s.", "Our DFT code, HSE06 single point with band energies (8 atoms, 75 k-points, bands at 2 k-points): 79 s on 16 vCPUs (AMD EPYC).", "Our DFT code, HSE06 single point (8 atoms, 75 k-points): 25 s on 16 vCPUs (Intel Xeon 6975P-C).", "Our DFT code, r²SCAN DFPT Γ-point phonons, permittivity and Born charges with their ground state (8 atoms, 147 k-points, further k-points of its own for the field's response): 4.5 min on 4 vCPUs (Intel Xeon 6975P-C).", "pydefect, finite-size charge corrections, 6 runs: 2 to 3 s each on 4 vCPUs, summing to 15 s.", "Its runs, timed or not, include those on the perfect crystal, and the semilocal search for the defect's structures."]}}